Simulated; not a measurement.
{"formula": "BaCaMgSbP", "space_group": "Cmc2_1", "property": "large polarons", "method": {"name": "r²SCAN+rVV10, by Fröhlich's model and Feynman's solution of it, from the band masses, the Born charges and the vibrations at Γ, with the response to a field in r²SCAN", "program": "dft", "known_error": "In our tests on six simple semiconductors and halides, the electrons' coupling lay within 20% of the value that follows from measurements in five (listed by Devreese, arXiv:cond-mat/0004497) and was half of it in CuCl (whose measured phonon we took from memory), and holes, edges of d or f bands and compounds of Pb, Bi or Po weren't tested."}, "notes": ["Spin–orbit coupling is left out. Where an edge is made of the levels of Sb, other than s levels, it can change that carrier's mass severalfold, and the other values change with the mass.", "Masses are in electron masses, at the polar phonons' energy from each band edge, and α is the Fröhlich coupling. The model leaves out short-range forces, which can trap a carrier whatever its α.", "Here k is in the reciprocal vectors of the cell that is given.", "The remaining notes are on the crystal's structure and ground state.", "Without spin–orbit coupling, a narrow gap in r²SCAN+rVV10 of a compound of Sb, Te, Hg or Tl can be too wide as well as too narrow."], "caution": "Some of these results are doubtful; see the notes after them.", "structure": {"cell": {"a": 4.514, "b": 17.364, "c": 7.668}, "sites": [["Ba", "4a", 0, 0.2166, 0], ["Ca", "4a", 0, 0.0333, 0.3654], ["Mg", "4a", 0, 0.4073, 0.1951], ["Sb", "4a", 0, 0.4344, 0.5741], ["P", "4a", 0, 0.1574, 0.6087]], "relaxed_in": "r²SCAN+rVV10", "starting_structure": "a calculated one from the Open Quantum Materials Database"}, "values": {"electron_frohlich_coupling": 0.888, "electron_polaron_binding_meV": 23, "electron_polaron_mass_m_e": 0.42, "hole_frohlich_coupling": 1.15, "hole_polaron_binding_meV": 29, "hole_polaron_mass_m_e": 0.74, "mean_longitudinal_polar_phonon_meV": 26}, "ground_state": {"method": "r²SCAN+rVV10", "program": "dft", "energy_above_hull_meV_per_atom": 21, "magnetic_order": "none"}, "notes_on_the_results": {"notes": ["ε∞ is 8.25 and ε₀ is 15.3, and 1/ε∞ − 1/ε₀, as a mean over directions, is 0.0559. The longitudinal polar modes that screen most lie between 11 and 40 meV. One mean stands for them only roughly.", "Electrons, at the zone-boundary point k = (0, 1, 0): the conductivity mass is 0.34, and α uses ⟨√m⟩² = 0.43. Summed over the polar modes, α is 0.89, and with a mean phonon of 25 meV the length √(ħ/2mω) is 18.7 Å. The polaron is bound by 22.8 meV, and its mass is 0.42. With the band's anisotropy, the coupling is taken to add to the polaron's mass as α = 1.11 would in a round band. By direction and band, the masses run from about 0.15 to 1.0 or more, so one mass stands for them only roughly.", "Holes, at Γ: the conductivity mass is 0.57, and α uses ⟨√m⟩² = 0.71. Summed over the polar modes, α is 1.15, and with a mean phonon of 25 meV the length √(ħ/2mω) is 14.5 Å. The polaron is bound by 29.5 meV, and its mass is 0.74. With the band's anisotropy, the coupling is taken to add to the polaron's mass as α = 1.42 would in a round band. By direction and band, the masses run from about 0.26 to 1.9 or more, so one mass stands for them only roughly. Another valley at a point near k = (0.07, 1, 0), 0.07 eV further from the gap, is left out.", "With so narrow a calculated gap, ε∞ and a light band's mass can be far off, and the polarons' values with them."]}, "run_times": {"this_property": ["r²SCAN+rVV10 finite-difference Γ-point phonons with their ground state (10 atoms, 80 k-points): 99 s on 16 vCPUs (AMD EPYC).", "r²SCAN DFPT permittivity and Born charges with their ground state (10 atoms, 80 k-points, 270-point k-mesh for the density and further k-points of its own for the field's response): 75 s on 16 vCPUs (AMD EPYC).", "r²SCAN+rVV10 single point with band energies, 2 runs (10 atoms, 36 k-points, bands at 56 k-points): 10 s each on 16 vCPUs (AMD EPYC).", "r²SCAN+rVV10 single point with band energies, 3 runs (10 atoms, 36 k-points): from 13 s (bands at 7 k-points) to 16 s (bands at 11 k-points) on 4 vCPUs (AMD EPYC), summing to 45 s.", "Together these used 55 vCPU-minutes."]}}